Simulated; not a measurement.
{"formula": "Y3Se2", "space_group": "R-3m", "property": "Bader charges", "method": {"name": "r²SCAN+rVV10, with Bader's analysis of the density", "program": "our DFT code", "known_error": "In our tests on over 100 crystals, our DFT code's and VASP's mean charges of an element differed by 0.01 e in the median, and by about 0.3 e at most, in perchlorates, where our DFT code's match a calculation with all the electrons."}, "notes": ["Sites are numbered by element in the order of the structure's list, and are given only where an element's atoms differ by 0.05 e or more.", "A Bader charge is not an oxidation state: in a salt it's usually smaller, and in an alloy it also counts how the atoms share the space.", "Our own script averages the atoms' charges, and gives any maximum of the density on a bond between two like atoms of a non-metal or metalloid to those atoms.", "Electrons between the atoms, as in an electride, count as an atom's unless the density has a maximum there."], "caution": "The crystal's structure or ground state is in some doubt; see the notes after the results.", "values": {"mean_charges_e": {"Y": 1.08, "Se": -1.62}, "charges_of_unlike_sites_e": {"Y1": 1.71, "Y2": 0.77}, "mean_basin_volumes_Å3": {"Y": 23.2, "Se": 30.8}}, "structure": {"cell": {"a": 3.922, "c": 29.542}, "sites": [["Y", "3a", 0, 0, 0], ["Y", "6c", 0, 0, 0.214], ["Se", "6c", 0, 0, 0.3918]], "relaxed_in": "r²SCAN+rVV10", "starting_structure": "a calculated one from the Alexandria database"}, "ground_state": {"method": "r²SCAN+rVV10", "program": "our DFT code", "energy_above_hull_meV_per_atom": 0, "magnetic_order": "ferromagnetic"}, "notes_on_the_results": {"notes": ["The remaining notes are on the crystal's structure and ground state.", "DFT often gives a metal weak moments that the real one lacks, so this one's may not be real."]}, "run_times": {"this_property": ["Our DFT code, r²SCAN+rVV10 single point with Bader charges, 2 runs (5 atoms, 784 k-points, spin-polarised): 30 to 35 s each on 16 vCPUs (AMD EPYC)."]}}